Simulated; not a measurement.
{"formula": "SrCaHgP2", "space_group": "Cmc2_1", "property": "refractive index and optical absorption", "method": {"name": "r²SCAN+rVV10 by independent particles, moved to HSE06's gap, without excitons, local fields, phonons or spin–orbit coupling", "program": "dft", "known_error": "In our tests on 54 crystals with direct gaps over 1.2 eV, it missed the refractive index measured below the gap by 3% on average, while Abbe numbers were about a quarter too high, and absorption near the edge was often only half the measured."}, "notes": ["If p, d or f levels of Hg form a band edge, spin–orbit coupling mixes them, which can brighten a weak or forbidden transition, though not one that parity forbids, and can shrink the spread between polarisations.", "The onsets share the error of HSE06's gap. In our tests on 150 semiconductors to which it gave 1 to 4 eV, HSE06 missed the measured gap by 0.3 eV on average, and was up to about 1 eV too narrow in ionic ones.", "The remaining notes are on the crystal's structure and ground state.", "Without spin–orbit coupling, a narrow gap in r²SCAN+rVV10 of a compound of Sb, Te, Hg or Tl can be too wide as well as too narrow."], "caution": "Some of these results are doubtful; see the notes after them.", "structure": {"cell": {"a": 4.248, "b": 16.792, "c": 6.859}, "sites": [["Sr", "4a", 0, 0.198, 0], ["Ca", "4a", 0, 0.0277, 0.3199], ["Hg", "4a", 0, 0.3989, 0.1561], ["P", "4a", 0, 0.1735, 0.5334], ["P", "4a", 0, 0.4407, 0.5315]], "relaxed_in": "r²SCAN+rVV10", "starting_structure": "a calculated one from the Open Quantum Materials Database"}, "values": {"refractive_index_at_long_wavelengths": 3.1, "electronic_permittivity": 9.59, "refractive_index_at_589_nm": 3.76, "refractive_index_at_589_nm_by_polarisation": {"along a": 3.76, "along b": 3.95, "along c": 3.57}, "birefringence_at_long_wavelengths": 0.077, "birefringence_at_589_nm": 0.384, "abbe_number": null, "onset_of_direct_absorption_at_1_per_μm_eV": 1.44, "onset_above_band_gap_eV": 0.25, "onset_of_direct_absorption_at_10_per_μm_eV": 2.2, "direct_absorption_at_589_nm_per_μm": 6.7, "efficiency_of_an_ideal_solar_cell_0.5_μm_thick_by_direct_absorption_percent": 26.0}, "ground_state": {"method": "r²SCAN+rVV10", "program": "dft", "energy_above_hull_meV_per_atom": 0, "magnetic_order": "none"}, "notes_on_the_results": {"notes": ["Every transition is moved up by 0.35 eV, which makes the least direct gap 1.20 eV, as in HSE06. That is also its band gap.", "The transition across r²SCAN+rVV10's least direct gap, at Γ, is weak: its Kane energy 2|p|²/m is 0.86 eV, as a mean over polarisations (2.6 along a, 0.00 along b and 0.00 along c). The first transition at that point whose mean Kane energy is 1 eV or more lies 0.18 eV higher.", "Some polarisation reaches 1 per μm at 1.33 eV, and at 1.69 eV all of them do, a spread of 0.36 eV. By axis, it is first reached at 1.33 eV along a, 1.69 eV along b and 1.40 eV along c.", "Up to 8 eV, the mean ε₂, smoothed by 0.1 eV, has a peak of 16 at 3.3 eV.", "Light of 589 nm lies above the direct gap, so the index there is the real part of a complex one, which we haven't tested and which can change fast with the wavelength. The mean index rises by 0.2974 from 656 to 486 nm, for an Abbe number of 9.3, which doesn't count, since the crystal absorbs at or near those wavelengths.", "Sunlight (AM1.5G) offers 40.2 mA/cm² above the band gap of 1.20 eV, of which a film 500 nm thick on a mirror, with no reflection at its front, absorbs 31.6. With only the radiative loss of a perfect absorber with that gap, a film's efficiency would be 26.0%."]}, "run_times": {"this_property": ["HSE06 single point (10 atoms, 80 k-points): 19 s on 16 vCPUs (AMD EPYC).", "r²SCAN+rVV10 single point with independent-particle optics (10 atoms, 160 k-points, 80-point k-mesh for the optics, 116 bands, k·p interpolation between the k-points): 69 s on 4 vCPUs (AMD EPYC).", "r²SCAN+rVV10 single point with independent-particle optics (10 atoms, 160 k-points, 1 k-point for the optics, 36 empty bands): 34 s on 4 vCPUs (AMD EPYC).", "Together these used 12 vCPU-minutes."]}}